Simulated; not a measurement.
{"conductor": "W (bcc)", "grain_boundary": "asymmetric 35.4° boundary (1 -4 1)/(-11 -4 5) (Σ27)", "guest": "O", "series": ["One O atom in each repeat of the asymmetric 35.4° boundary (1 -4 1)/(-11 -4 5) (Σ27) of W (bcc)"], "method_of_the_energies": "Plane-wave PAW DFT in our DFT code, at 0 K, without vibrations or spin–orbit coupling. The periodic cell has 244 atoms, and two boundaries about 15 Å apart, which an inversion makes alike. r²SCAN relaxed its atoms (to 0.015 eV/Å, on a coarser mesh, and without the program's test for saddles) and its third vector. The energies are single points on a mesh of 16 k-points in the whole zone, in a single layer along the normal, with a Gaussian smearing of 0.15 eV extrapolated to none, and with the search for lower electronic states on. Those in PBEsol and RPBE are on r²SCAN's structures, scaled evenly to each method's own bulk volume. The plane waves fade out smoothly around 540 eV in r²SCAN, 510 eV in PBEsol and 510 eV in RPBE. The segregation energy is the cost of moving the guest to the boundary from the perfect crystal, so a negative one favours the boundary. In the perfect crystal the guest has the lowest of 4 forms that r²SCAN relaxed, in holes that a learned potential proposed or in an atom's place. That cell is fixed, and has 144 sites and 64 k-points. Any of the host's atoms that are gained or lost count at the bulk's energy. The clean boundary has the same cutoffs and k-points.", "method_of_the_resistance": "Landauer transmission at zero bias between two semi-infinite perfect crystals, from plane-wave PAW DFT in our DFT code, in r²SCAN, PBEsol and LAK (the meta-GGA of Lebeda, Aschebrock and Kümmel), all on one structure. The junction's potential comes from a slab of 365 atoms, with about 15 Å or more of each crystal, k-points that span 38 Å or more, a Gaussian smearing of 0.1 eV and no search for lower electronic states. Each crystal's potential comes from a bulk run of its own. The plane waves fade out smoothly around 540 eV in r²SCAN, 510 eV in PBEsol and 570 eV in LAK. The conductance per area, G, is averaged over the electrons' energies at 300 K, with the atoms at rest, and is summed over 42 inequivalent k-points in r²SCAN, on a fixed mesh of 10×8. With G₁ and G₂ the perfect crystals' ballistic conductances, the specific resistance is 1/G − (1/G₁ + 1/G₂)/2, a formula that takes the arriving electrons' directions to be randomised. 1 fΩ m² is 10⁻¹⁵ Ω m². The junction is one boundary of the periodic cell, cut midway to the next on each side, and not relaxed again. The program's second, refined self-consistent run was left out.", "structure_found_by": "The clean boundary is the lowest that r²SCAN relaxed after a search on learned potentials. The learned potential PET-MAD relaxed one O atom in each of 226 of the boundary's holes, which gave 88 unlike sites that lie within 4 Å of its plane and beside a disturbed atom. This series takes that potential's three lowest, and others spread evenly over its ranks. This one was number 80 from the lowest, and r²SCAN relaxed it, with no annealing. The guests repeat with the cell.", "tests": "For three lone O and C atoms at such boundaries in Ru and Cu, finer meshes at the boundary changed the segregation energy by at most 0.025 eV (2.5%). A finer sum over k-points, with 15 Å of each crystal in place of 11, changed the added resistance by at most 3% of itself. Thicker grains weren't tested with a guest. Without one, grains about 1.7 times as thick changed the resistance by 7% in MoSi2, by 4% in Cu and by under 2% in seven other conductors. On 15 ordered grain boundaries in 11 conductors, 25 Å of each crystal in the slab changed the resistance by at most 0.5%. As a second code, SIESTA with TBtrans repeated 21 of our smaller general boundaries and faults in PBEsol, on the same structures and by the same formula. Of those, 9 had guests, and all were drawn at random. Our DFT code's whole resistance differed from SIESTA's by a median 0.9%, and by at most 19%.", "lab_check": "We found no usable measurement of what a known amount of an impurity adds to a boundary's resistance. On elemental metals' clean boundaries this method missed its lab check, as in earlier studies, since real polycrystals resisted up to several times as much. These energies haven't been compared with measurements.", "geometry": {"chosen": "At random, from the boundaries with unlike planes on the two sides that fit a small periodic cell, are turned by over 15° and lie over 10° from a symmetric one, leaving out those near Σ3 to Σ11. It stands for a general boundary, but isn't a draw from a real film's.", "lower grain": {"plane": "(1 -4 1)", "along_x": "[-1 -1 -3]"}, "upper grain": {"plane": "(-11 -4 5)", "along_x": "[-1 -1 -3]"}, "disorientation_deg": 35.4, "that_smallest_equivalent_rotation's_axis_from_the_boundary's_normal_deg": 18, "sigma": 27, "largest_strain_of_either_grain_in_the_plane_percent": 0.0, "r²SCAN_lattice_constants_A": [3.169, 3.169, 3.169]}, "doubts": ["Some of these results are doubtful; see the notes after them."], "guests_per_nm2": 0.78, "segregation_energy_eV": {"r²SCAN": -0.9, "PBEsol": -0.94, "RPBE": -0.88}, "resistance": {"r²SCAN": {"specific_resistance_fOhm_m2": 1.66, "conductance_per_fOhm_m2": 0.3538, "perfect_crystal's_ballistic_conductance_per_fOhm_m2": {"lower grain": 0.867, "upper grain": 0.846}, "percent_of_channels_reflected": {"lower grain": 59.2, "upper grain": 58.2}, "percent_that_must_reflect_for_want_of_a_channel_at_the_same_wavevector_of_this_cell": {"lower grain": 6.0, "upper grain": 3.0}, "change_in_the_resistance_on_every_other_k_point_percent": 0.6}, "PBEsol": {"specific_resistance_fOhm_m2": 1.55, "conductance_per_fOhm_m2": 0.3824, "perfect_crystal's_ballistic_conductance_per_fOhm_m2": {"lower grain": 0.948, "upper grain": 0.929}, "percent_of_channels_reflected": {"lower grain": 59.7, "upper grain": 58.9}, "percent_that_must_reflect_for_want_of_a_channel_at_the_same_wavevector_of_this_cell": {"lower grain": 6.0, "upper grain": 4.0}, "change_in_the_resistance_on_every_other_k_point_percent": -1.0}, "LAK": {"specific_resistance_fOhm_m2": 1.9, "conductance_per_fOhm_m2": 0.3095, "perfect_crystal's_ballistic_conductance_per_fOhm_m2": {"lower grain": 0.764, "upper grain": 0.735}, "percent_of_channels_reflected": {"lower grain": 59.5, "upper grain": 57.9}, "percent_that_must_reflect_for_want_of_a_channel_at_the_same_wavevector_of_this_cell": {"lower grain": 7.0, "upper grain": 3.0}, "change_in_the_resistance_on_every_other_k_point_percent": 2.1}, "PBEsol+SOC": {"no_result": "It ran out of memory."}}, "its_range_across_methods_as_percent_of_their_mean": 20.4, "resistivity_that_one_such_boundary_across_a_line_every_10_nm_would_add_uOhm_cm": {"r²SCAN": 16.6, "PBEsol": 15.5, "LAK": 19.0}, "the_clean_boundary": {"r²SCAN_energy_J_m2": 2.85, "specific_resistance_fOhm_m2": {"r²SCAN": 1.45, "PBEsol": 1.36, "LAK": 1.66}}, "added_resistance": {"fOhm_m2": {"r²SCAN": 0.206, "PBEsol": 0.185, "LAK": 0.241}, "as_percent_of_the_clean": {"r²SCAN": 14.2, "PBEsol": 13.5, "LAK": 14.5}, "agreement": "Every method has the resistance rise.", "fOhm_m2_on_every_other_k_point": {"r²SCAN": 0.197, "PBEsol": 0.185, "LAK": 0.255}}, "the_boundary": {"about": "In r²SCAN, against the perfect crystal with as many atoms. An atom is disturbed if its dozen or so nearest neighbours lie, as a root mean square, over 0.27 Å from their places on either side. Those counts, the distances and the holes are of the host's atoms alone. A guest's neighbours reach to 1.25 times its shortest bond to another element, allowing for the atoms' sizes.", "guests": [{"height_over_the_boundary's_plane_A": -2.8, "neighbours_A": [["W", 2.03], ["W", 2.06], ["W", 2.06], ["W", 2.21], ["W", 2.3]], "Voronoi_volume_A3": 11.2, "Bader_charge_e": -1.29}], "the_guest_in_the_bulk": {"sort": "an added atom", "neighbours_A": [["W", 1.95], ["W", 1.95], ["W", 1.96], ["W", 1.96]], "Voronoi_volume_A3": 10.2, "Bader_charge_e": -1.31}, "farthest_that_a_host_atom_moved_A": 0.91, "with_the_guests": {"repeat's_area_A2": 127.8, "excess_volume_A3_per_A2": 0.35, "disturbed_atoms_per_nm2": 42.2, "thickness_of_their_layer_A": 7.9, "change_in_pairs_within_3.83_A_per_nm2": {"W–W": -10.2}, "shortest_distances_A": {"W–W": {"here": 2.52, "in_the_bulk": 2.74}}, "roomiest_hole's_distance_to_its_atoms_A": {"here": 2.16, "in_the_bulk": 1.77}}, "clean": {"repeat's_area_A2": 127.8, "excess_volume_A3_per_A2": 0.29, "disturbed_atoms_per_nm2": 37.6, "thickness_of_their_layer_A": 6.4, "change_in_pairs_within_3.83_A_per_nm2": {"W–W": -9.4}, "shortest_distances_A": {"W–W": {"here": 2.55, "in_the_bulk": 2.74}}, "roomiest_hole's_distance_to_its_atoms_A": {"here": 2.11, "in_the_bulk": 1.77}}}, "structure": {"repeat_in_the_plane_A": [[10.5103, 0.0, 0.0], [0.4777, 12.1613, 0.0]], "lower_crystal": {"fills_the_heights_below_A": -0.373, "vectors_A": [[-1.911, -4.0538, 0.0], [5.2552, 0.0, 0.0], [-2.8664, -1.126, 0.7469]], "atoms_A": [["W", 2.15, 10.134, 0.0]]}, "atoms_between_A": [["W", 7.404, 10.137, -0.014], ["W", 2.147, 10.139, -0.008], ["W", 5.494, 6.081, 0.0], ["W", 0.239, 6.081, 0.0], ["W", 8.841, 2.022, 0.008], ["W", 3.584, 2.024, 0.014], ["W", 4.541, 9.007, 0.731], ["W", 9.792, 9.007, 0.733], ["W", 5.962, 0.902, 0.746], ["W", 7.88, 4.955, 0.758], ["W", 2.628, 4.952, 0.758], ["W", 0.713, 0.909, 0.765], ["W", 8.838, 11.934, 1.47], ["W", 6.928, 7.885, 1.475], ["W", 1.676, 7.882, 1.476], ["W", 3.578, 11.939, 1.496], ["W", 10.267, 3.83, 1.509], ["W", 5.017, 3.829, 1.517], ["W", 0.71, 10.815, 2.215], ["W", 5.958, 10.821, 2.23], ["W", 9.316, 6.752, 2.23], ["W", 7.401, 2.685, 2.232], ["W", 4.066, 6.749, 2.238], ["W", 2.15, 2.713, 2.251], ["W", 8.349, 9.692, 2.952], ["W", 3.101, 9.69, 2.956], ["W", 1.186, 5.626, 2.994], ["W", 6.439, 5.614, 3.008], ["W", 4.527, 1.592, 3.014], ["W", 9.768, 1.6, 3.017], ["W", 10.757, 8.546, 3.695], ["W", 6.906, 0.455, 3.7], ["W", 5.504, 8.563, 3.706], ["W", 1.681, 0.468, 3.73], ["W", 8.84, 4.476, 3.749], ["W", 3.583, 4.49, 3.779], ["W", 9.806, 11.493, 4.424], ["W", 2.622, 7.41, 4.442], ["W", 7.879, 7.416, 4.449], ["W", 0.732, 3.39, 4.491], ["W", 4.513, 11.514, 4.496], ["W", 6.004, 3.323, 4.554], ["W", 1.667, 10.42, 5.172], ["W", 6.942, 10.464, 5.202], ["W", 10.26, 6.279, 5.233], ["W", 5.009, 6.282, 5.242], ["W", 3.073, 2.274, 5.272], ["O", 8.047, 3.488, 5.378], ["W", 8.197, 1.508, 5.808], ["W", 9.338, 9.206, 5.824], ["W", 4.07, 9.203, 5.83], ["W", 0.286, 1.214, 5.947], ["W", 2.14, 5.199, 6.016], ["W", 5.323, 1.163, 6.07], ["W", 7.349, 5.286, 6.097], ["W", 1.211, 8.117, 6.642], ["W", 6.458, 8.136, 6.646], ["W", 9.763, 3.966, 6.832], ["W", 4.48, 4.035, 6.844], ["W", 10.345, 11.334, 7.335], ["W", 5.229, 11.122, 7.399], ["W", 3.565, 6.998, 7.447], ["W", 8.841, 7.0, 7.46], ["W", 1.589, 2.983, 7.538], ["W", 2.309, 0.492, 7.653], ["W", 6.688, 2.931, 7.754], ["W", 2.593, 10.097, 7.772], ["W", 7.9, 10.008, 7.822], ["W", 7.267, 0.411, 7.939], ["W", 0.719, 5.942, 8.253], ["W", 5.973, 5.972, 8.292], ["W", 10.38, 8.875, 8.731], ["W", 5.108, 8.816, 8.752], ["W", 9.757, 1.499, 8.837], ["W", 8.316, 4.468, 8.989], ["W", 3.047, 4.508, 8.993], ["W", 4.555, 1.438, 9.007], ["W", 1.182, 11.24, 9.641], ["W", 6.414, 11.14, 9.768], ["W", 2.471, 8.746, 9.935], ["W", 7.737, 8.708, 9.978], ["W", 0.236, 4.142, 10.172], ["W", 5.477, 4.174, 10.208], ["W", 9.297, 6.583, 10.224], ["W", 4.013, 6.606, 10.246], ["W", 1.685, 1.873, 10.295], ["W", 6.926, 1.874, 10.406], ["W", 3.583, 11.706, 10.623], ["W", 8.857, 11.684, 10.663], ["W", 10.197, 9.391, 11.233], ["W", 4.929, 9.391, 11.256], ["W", 1.121, 7.031, 11.342], ["W", 6.369, 7.018, 11.36], ["W", 7.825, 4.735, 11.591], ["W", 2.567, 4.736, 11.591], ["W", 9.276, 2.417, 11.634], ["W", 4.007, 2.421, 11.648], ["W", 0.194, 0.126, 11.992], ["W", 5.439, 0.121, 12.041], ["W", 2.101, 9.938, 12.34], ["W", 7.364, 9.919, 12.378], ["W", 8.761, 7.577, 12.66], ["W", 3.497, 7.586, 12.663], ["W", 10.225, 5.241, 12.798], ["W", 4.964, 5.245, 12.811], ["W", 1.142, 2.922, 12.961], ["W", 6.4, 2.927, 12.978], ["W", 2.582, 0.621, 13.196], ["W", 7.846, 0.616, 13.213], ["W", 9.742, 10.461, 13.579], ["W", 4.482, 10.465, 13.59], ["W", 0.657, 8.109, 13.856], ["W", 5.911, 8.108, 13.869], ["W", 2.087, 5.781, 14.069], ["W", 7.345, 5.78, 14.072], ["W", 8.789, 3.452, 14.236], ["W", 3.529, 3.452, 14.239], ["W", 10.224, 1.142, 14.466], ["W", 4.963, 1.146, 14.479], ["W", 1.622, 10.972, 14.785], ["W", 6.876, 10.973, 14.798], ["W", 8.301, 8.643, 15.105], ["W", 3.044, 8.649, 15.105], ["W", 9.738, 6.316, 15.319], ["W", 4.481, 6.318, 15.325]], "upper_crystal": {"fills_the_heights_above_A": 15.409, "vectors_A": [[-5.2552, 0.0, 0.0], [-0.4777, -12.1613, 0.0], [1.4332, -2.3272, 0.249]], "atoms_A": [["W", 11.17, 3.989, 15.534]]}}, "notes_on_the_results": {"doubts": ["The guest moved by 0.8 Å from the potential's site, and may now be at another of this series."]}, "run_times": ["relaxations of the guest in the boundary's holes, on the learned potential PET-MAD (244 atoms): 1,123 s on 32 vCPUs (AMD EPYC).", "r²SCAN relaxation of the boundary with its guest, in our DFT code (244 atoms): 1,001 s on 32 vCPUs (Intel Xeon).", "r²SCAN single points of the grains' perfect crystals, in our DFT code, 2 runs (1 atoms): 8 to 42 s each on 16 vCPUs (AMD EPYC).", "r²SCAN relaxation of the clean boundary, in our DFT code (242 atoms): 199 s on 32 vCPUs (AMD EPYC 9755).", "relaxations of the guest in the perfect crystal's holes, on the learned potential PET-MAD (145 atoms): 71 s on 32 vCPUs (AMD EPYC).", "r²SCAN relaxation of the guest in the perfect crystal, in our DFT code, 4 runs (144 to 145 atoms): 389 to 1,197 s each on 16 vCPUs (AMD EPYC, AMD EPYC 9755, Intel Xeon 6975P-C).", "r²SCAN single point of the perfect supercell, in our DFT code (144 atoms): 247 s on 16 vCPUs (Intel Xeon).", "r²SCAN single point of the guest in the perfect crystal, in our DFT code (145 atoms): 95 s on one H100.", "r²SCAN single point of the perfect supercell, in our DFT code (144 atoms): 69 s on one H100.", "PBEsol relaxation of the bulk, in our DFT code (1 atoms): 9 s on one H200.", "PBEsol single point of the guest in the perfect crystal, in our DFT code (145 atoms): 57 s on one H100.", "PBEsol single point of the perfect supercell, in our DFT code (144 atoms): 40 s on one H100.", "RPBE relaxation of the bulk, in our DFT code (1 atoms): 7 s on one H200.", "RPBE single point of the guest in the perfect crystal, in our DFT code (145 atoms): 58 s on one H100.", "RPBE single point of the perfect supercell, in our DFT code (144 atoms): 38 s on one H100.", "r²SCAN single point of the bicrystal with its guests, in our DFT code (244 atoms): 115 s on one H100.", "PBEsol single point of the bicrystal with its guests, in our DFT code (244 atoms): 55 s on one H100.", "PBEsol single points of the grains' perfect crystals, in our DFT code (1 atoms): 43 s on 16 vCPUs (Intel Xeon).", "RPBE single point of the bicrystal with its guests, in our DFT code (244 atoms): 52 s on one H100.", "RPBE single points of the grains' perfect crystals, in our DFT code (1 atoms): 60 s on 16 vCPUs (AMD EPYC).", "r²SCAN single point of the bicrystal, in our DFT code (242 atoms): 110 s on one H100.", "PBEsol single point of the bicrystal, in our DFT code (242 atoms): 1,644 s on 32 vCPUs (AMD EPYC).", "RPBE single point of the bicrystal, in our DFT code (242 atoms): 2,799 s on 32 vCPUs (Intel Xeon).", "r²SCAN transmission in our DFT code (365 atoms): 11,010 s on 32 vCPUs (AMD EPYC).", "PBEsol transmission in our DFT code (365 atoms): 8,761 s on 32 vCPUs (Intel Xeon).", "LAK transmission in our DFT code (365 atoms): 11,800 s on 32 vCPUs (AMD EPYC).", "PBEsol+SOC transmission in our DFT code, in which at least one calculation stopped for want of memory, 6 runs: 4 to 751 s each on 32 vCPUs (AMD EPYC, Intel Xeon).", "transmission in our DFT code, with no result as it ran out of memory, 5 runs: 191 to 417 s each on one H100.", "r²SCAN transmission in our DFT code (364 atoms): 568 s on one H100.", "PBEsol transmission in our DFT code (364 atoms): 334 s on one H100.", "LAK transmission in our DFT code (364 atoms): 682 s on one H100.", "r²SCAN relaxation of the boundary with its guests taken out again, in our DFT code (242 atoms): 296 s on 32 vCPUs (AMD EPYC)."]}